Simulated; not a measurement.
{"series": "Reduction of M(IV) with 3 × fluoride, at a net charge of +1, to M(III), with no proton", "what_changes": "the element M", "about": "These values are gathered from the members' own records, and the series may have further members that aren't given here. A pair of members is compared in the methods that have both. The methods disagree on it if two put it in opposite orders, each by more than any stated margin, and it's otherwise too close to tell if one is within that margin. Signs are counted likewise. A percentage is null where the mean size is within the margin. Agreement between methods doesn't show that they're right.", "quantities": [{"quantity": "standard potential against the hydrogen electrode, in V, with 12 outer waters", "methods_and_checks": ["Single points in def2-TZVPD and SMD water, with any CCSD(T) in a local approximation (DLPNO) and near its basis limit, on B3LYP-D4's structures and vibrations of the lowest forms that a learned potential proposed, at 25 °C. Any CCSD(T) has ωB97M-V's outer waters. All methods share their arrangements, which scatter by about 6 kJ/mol a solute, so small differences between members may be chance. Against 76 potentials that were measured, or follow from measured constants, ωB97M-V's values with 12 outer waters were 0.20 V off on average (34% of their mean size), with a mean error of +0.12. The other methods' average misses were: PBE0-D3(BJ) 0.19, r²SCAN-D4 0.31, CCSD(T) 0.08 (on 12). Between like-charged cases that differ only in the ion or the ligand, the 104 changes were off by 35% of their measured mean size, and 96% of the 83 of 0.2 V or more had the right sign. Within one oxidation state, the 46 changes were off by 14% of their measured mean size, and 100% of the 35 of 0.2 V or more had the right sign. The check of ωB97M-V, whose marks were 0.3 V, 50% and 85%, was passed."], "members": [{"member": "Ti", "note": "[TiF₃(H₂O)₃]⁺ + e⁻ ⇌ [TiF₃(H₂O)₃].", "ωB97M-V": 0.27, "PBE0-D3(BJ)": 0.12, "r²SCAN-D4": -0.43}, {"member": "Ru", "note": "[RuF₃(H₂O)₃]⁺ + e⁻ ⇌ [RuF₃(H₂O)₃].", "ωB97M-V": 1.41, "PBE0-D3(BJ)": 1.04, "r²SCAN-D4": 0.61}, {"member": "Ce", "note": "[CeF₃(H₂O)₅]⁺ + e⁻ ⇌ [CeF₃(H₂O)₄] + H₂O.", "ωB97M-V": 1.22, "PBE0-D3(BJ)": 1.43, "r²SCAN-D4": 0.37}], "agreement": {"margin": 0.05, "all methods": {"on_each_member's_sign": {"agree": 2, "disagree": 1}, "on_each_pair's_order": {"agree": 2, "disagree": 1}}, "PBE0-D3(BJ) against ωB97M-V": {"on_each_member's_sign": {"agree": 3, "disagree": 0}, "on_each_pair's_order": {"agree": 2, "disagree": 1}, "mean_difference": -0.103, "mean_absolute_difference_as_percent_of_the_mean_size": 25.2, "mean_absolute_difference_in_changes_between_members_as_percent_of_their_mean_size": 50.9}, "r²SCAN-D4 against ωB97M-V": {"on_each_member's_sign": {"agree": 2, "disagree": 1}, "on_each_pair's_order": {"agree": 3, "disagree": 0}, "mean_difference": -0.783, "mean_absolute_difference_as_percent_of_the_mean_size": 81.0, "mean_absolute_difference_in_changes_between_members_as_percent_of_their_mean_size": 13.2}}}, {"quantity": "standard potential against the hydrogen electrode, in V, with no outer waters", "methods_and_checks": ["Single points in def2-TZVPD and SMD water, with any CCSD(T) in a local approximation (DLPNO) and near its basis limit, on B3LYP-D4's structures and vibrations of the lowest forms that a learned potential proposed, at 25 °C. Each species' form was chosen by ωB97M-V, allowing for outer waters, and so needn't be its lowest without them, or in another method. Against 76 potentials that were measured, or follow from measured constants, ωB97M-V's values with no outer waters were 0.47 V off on average (83% of their mean size), with a mean error of +0.43. The other methods' average misses were: PBE0-D3(BJ) 0.36, r²SCAN-D4 0.27, LC-ωPBE-D3(BJ) 0.44, CCSD(T) 0.29 (on 12). Between like-charged cases that differ only in the ion or the ligand, the 104 changes were off by 29% of their measured mean size, and 99% of the 83 of 0.2 V or more had the right sign. Within one oxidation state, the 46 changes were off by 18% of their measured mean size, and 100% of the 35 of 0.2 V or more had the right sign. The check of ωB97M-V, whose marks were 0.3 V, 50% and 85%, was missed."], "members": [{"member": "Ti", "note": "[TiF₃(H₂O)₃]⁺ + e⁻ ⇌ [TiF₃(H₂O)₃].", "ωB97M-V": 0.37, "PBE0-D3(BJ)": 0.06, "r²SCAN-D4": -0.44, "LC-ωPBE-D3(BJ)": 0.28}, {"member": "Ru", "note": "[RuF₃(H₂O)₃]⁺ + e⁻ ⇌ [RuF₃(H₂O)₃].", "ωB97M-V": 1.43, "PBE0-D3(BJ)": 0.95, "r²SCAN-D4": 0.54, "LC-ωPBE-D3(BJ)": 1.13}, {"member": "Ce", "note": "[CeF₃(H₂O)₅]⁺ + e⁻ ⇌ [CeF₃(H₂O)₄] + H₂O.", "ωB97M-V": 1.09, "PBE0-D3(BJ)": 1.03, "r²SCAN-D4": 0.07, "LC-ωPBE-D3(BJ)": 1.41}], "agreement": {"margin": 0.05, "all methods": {"on_each_member's_sign": {"agree": 2, "disagree": 1}, "on_each_pair's_order": {"agree": 2, "disagree": 1}}, "PBE0-D3(BJ) against ωB97M-V": {"on_each_member's_sign": {"agree": 3, "disagree": 0}, "on_each_pair's_order": {"agree": 2, "disagree": 1}, "mean_difference": -0.283, "mean_absolute_difference_as_percent_of_the_mean_size": 29.4, "mean_absolute_difference_in_changes_between_members_as_percent_of_their_mean_size": 39.6}, "r²SCAN-D4 against ωB97M-V": {"on_each_member's_sign": {"agree": 2, "disagree": 1}, "on_each_pair's_order": {"agree": 3, "disagree": 0}, "mean_difference": -0.907, "mean_absolute_difference_as_percent_of_the_mean_size": 94.1, "mean_absolute_difference_in_changes_between_members_as_percent_of_their_mean_size": 19.8}, "LC-ωPBE-D3(BJ) against ωB97M-V": {"on_each_member's_sign": {"agree": 3, "disagree": 0}, "on_each_pair's_order": {"agree": 2, "disagree": 1}, "mean_difference": -0.0233, "mean_absolute_difference_as_percent_of_the_mean_size": 24.6, "mean_absolute_difference_in_changes_between_members_as_percent_of_their_mean_size": 58.5}}}]}